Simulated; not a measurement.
{"formula": "BaFe4InO7", "space_group": "P2_1", "property": "a calculation that gave no result", "of": {"calculation": "a slab", "settings": {"faces": 3, "most_electrons": 3000, "hybrid_electrons": 1650, "states": true, "thickness": 12, "hybrid": true}, "face": "(1 1 0)"}, "method": {"name": "a slab, for the crystal as relaxed in r²SCAN+U (U = 2.5 eV on Fe)", "program": "dft"}, "notes": ["The remaining notes are on the crystal's structure and ground state.", "In our tests on oxides, the gap in r²SCAN with a U missed measured ones by 0.5 eV on average, and was about as often too wide as too narrow.", "r²SCAN+U can choose the wrong magnetic order, or give one to a crystal that really has none.", "With a U, an order of the d orbitals can distort a crystal far more than it really does."], "caution": "Some of these results are doubtful; see the notes after them.", "structure": {"cell": {"a": 6.211, "b": 8.991, "c": 6.247, "beta": 90.75}, "sites": [["Ba", "2a", 0.2363, 0, 0.271], ["Fe", "2a", 0.0023, 0.8733, 0.758], ["Fe", "2a", 0.2441, 0.6266, 0.9932], ["Fe", "2a", 0.2646, 0.6269, 0.5052], ["Fe", "2a", 0.4774, 0.8704, 0.7836], ["In", "2a", 0.2495, 0.2472, 0.7424], ["O", "2a", 0.0285, 0.7572, 0.4761], ["O", "2a", 0.0565, 0.2245, 0.0253], ["O", "2a", 0.2264, 0.4961, 0.7418], ["O", "2a", 0.2456, 0.0065, 0.7157], ["O", "2a", 0.2622, 0.5044, 0.2616], ["O", "2a", 0.4615, 0.7773, 0.0614], ["O", "2a", 0.4673, 0.2286, 0.466]], "relaxed_in": "r²SCAN+U (U = 2.5 eV on Fe)", "starting_structure": "a calculated one from the Materials Cloud three-dimensional crystals database, as copied in the data set Massive Atomic Diversity"}, "ground_state": {"method": "r²SCAN+U", "program": "dft", "energy_above_hull_meV_per_atom": 41, "magnetic_order": "ferrimagnetic"}, "notes_on_the_results": {"notes": ["Those differ slightly, which adds to the error of any difference between the runs, and can by itself fail a check.", "The slab of (1 1 0) gave no values. A run needed more time or memory than it was given.", "The remaining notes are on the crystal's structure and ground state.", "The crystal's relaxation began in space group F-43m with 13 atoms in the primitive cell, and didn't keep that symmetry.", "The lowest calculated mixture of competing phases rests on the fitted energy of Fe, with which that metal's compounds are usually off by 0.1 eV for each of its atoms, and seldom by over 0.3. Alloys and other metal-rich compounds of Fe are left out in r²SCAN+U, and one of them might lower the mixture."]}, "run_times": {"this_calculation": ["The learned potential PET-OMat, first guess at the structure, which DFT may not use (26 atoms): 8 s on 4 vCPUs (AMD EPYC).", "The learned potential PET-OMat, screening and relaxations of candidate slabs, 4 runs: from 62 s (at most 96 atoms, 1 face) to 4.7 min (at most 96 atoms, 11 faces) on 16 vCPUs (Intel Xeon), summing to 9.3 min.", "r²SCAN+U single point, with its SCF unconverged, 4 runs (spin-polarised, cell with vacuum): from 37 min (104 atoms, 8 k-points) to 76 min (78 atoms, 45 k-points) on 32 vCPUs, summing to 3.6 h.", "r²SCAN+U single point, with its SCF unconverged, 2 runs (78 atoms, 8 k-points, spin-polarised, cell with vacuum): 27 to 54 min each on 16 vCPUs (Intel Xeon).", "r²SCAN+U single point, out of memory, 2 runs (spin-polarised, cell with vacuum): 8 s (104 atoms, 8 k-points) and 14 s (78 atoms, 45 k-points) on 32 vCPUs.", "r²SCAN+U single point, out of memory (78 atoms, 8 k-points, spin-polarised, cell with vacuum): 10 s on 16 vCPUs (Intel Xeon).", "r²SCAN+U relaxation in a fixed cell, 5 runs (spin-polarised): from 46 s (26 atoms, 48 k-points, 7 steps) to 7.4 min (52 atoms, 6 k-points, cell with vacuum, 7 steps) on 16 vCPUs, summing to 18 min.", "r²SCAN+U single point, 9 runs (spin-polarised): from 13 s (26 atoms, 48 k-points) to 9.0 min (26 atoms, 585 k-points) on 16 vCPUs, summing to 18 min.", "r²SCAN+U single point with band energies, 2 runs (78 atoms, 12 k-points, bands at 20 k-points, spin-polarised, cell with vacuum): 2.7 to 7.9 min each on 16 vCPUs.", "r²SCAN+U single point with band energies (26 atoms, 24 k-points, bands at 1 k-point, spin-polarised): 56 s on 4 vCPUs (Intel Xeon).", "HSE06 single point with band energies, 2 runs (26 atoms, 24 k-points, bands at 1 k-point, spin-polarised): 1.7 to 4.6 min each on 16 vCPUs (Intel Xeon).", "PBEsol+U single point, 2 runs (26 atoms, 8 k-points, spin-polarised): 22 to 26 s each on 4 vCPUs (AMD EPYC).", "PBEsol+U search for the lowest filling of the orbitals (26 atoms, 8 k-points, spin-polarised, light settings): 4.1 min on 4 vCPUs (AMD EPYC).", "HSE06 single point, with its SCF unconverged, 2 runs (52 atoms, 4 k-points, spin-polarised, cell with vacuum): 5.9 to 8.6 min each on 16 vCPUs (AMD EPYC).", "HSE06 single point, 2 runs (52 atoms, 4 k-points, spin-polarised, cell with vacuum): 2.7 to 4.2 h each on 16 vCPUs (Intel Xeon).", "r²SCAN+U single point, 3 runs (78 atoms, spin-polarised, cell with vacuum): from 23 min (8 k-points) to 58 min (45 k-points) on 32 vCPUs, summing to 2.3 h.", "Together these used 340 vCPU-hours."]}}